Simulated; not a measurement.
{"formula": "As2Se3", "space_group": "C2/m", "property": "a dopant's or impurity's charge states, levels and formation energy", "of": {"defect": "interstitial K"}, "series": ["Guests between the atoms in As2Se3 (C2/m)", "K between the atoms in different crystals"], "results": {"r²SCAN+rVV10": {"method": {"name": "r²SCAN+rVV10 supercell at one k-point, searched from several starting structures in PBEsol, corrected for its size, and set against HSE06's band edges", "program": "VASP 6.6.1 for the supercells and the alignment of the band edges, and our DFT code for the host's permittivities, gap in HSE06 and competing phases, with our own scripts for the search, the relaxations and the size correction", "known_error": "As it's run here, against 10 measured levels of interstitials (all in Si or Ge), this method was 0.08 eV off on average, or 7% of the gap (18% at worst), where guessing mid-gap is 27% off. Any that it didn't find in the gap (2) count as at its edge. That passed our mark. For impurities of all sorts it missed our pass mark in Ge, since it lacked over a fifth of the levels and it often mistook the change from one guest to another: 29 levels were 24% of the gap off on average, and mostly too high. The tests of the method as it's run here weren't blind: the calculation, and our rules for which values count, were refined after results on those cases had been seen, though nothing was fitted to them. Formation energies were checked only for 8 interstitial 3d metals in Si, and were 0.43 eV (16%) from measured ones on average, and mostly too low.", "formation_energies": "They are VASP's, and aren't shifted to our DFT code's, since no repeat in that code gave one. Only one of the host's elements is set by our DFT code's formation energy of the host. VASP's PAW files here are lighter, and on 247 binary compounds such files' formation energies differed from our DFT code's by 2% on average, but by up to 0.6 eV an ion in oxides."}, "values": {"stable_charges": null, "transition_levels": null, "formation_energy_with_fermi_level_at_valence_band_top_eV": null, "formation_energy_with_fermi_level_in_mid_gap_eV": null}}, "HSE06": {"method": {"name": "HSE06 supercell at one k-point, with the atoms relaxed from where r²SCAN+rVV10 left them after a search in PBEsol, and corrected for its size", "program": "Our DFT code, after the semilocal runs in VASP 6.6.1, with our own scripts for the search, the relaxations and the size correction", "known_error": "As it's run here, against 9 measured levels of interstitials (all in Si or Ge), this method was 0.13 eV off on average, or 12% of the gap (28% at worst), where guessing mid-gap is 26% off. Any that it didn't find in the gap (2) count as at its edge. That missed our pass mark, since it lacked over a fifth of the levels. It gave no value for 1 more. For impurities of all sorts it missed our pass mark in Ge, since it lacked over a fifth of the levels and it often mistook the change from one guest to another: 30 levels were 24% of the gap off on average, and mostly too high. The tests of the method as it's run here weren't blind: the calculation, and our rules for which values count, were refined after results on those cases had been seen, though nothing was fitted to them."}, "values": {"stable_charges": null, "transition_levels": null}}, "DD-RSH-CAM": {"method": {"name": "DD-RSH-CAM supercell at one k-point, with the atoms relaxed from where r²SCAN+rVV10 left them after a search in PBEsol, and corrected for its size", "program": "Our DFT code, after the semilocal runs in VASP 6.6.1, with our own scripts for the search, the relaxations and the size correction", "known_error": "As it's run here, against 9 measured levels of interstitials (all in Si or Ge), this method was 0.23 eV off on average, or 20% of the gap (54% at worst), and mostly too high, where guessing mid-gap is 26% off. Any that it didn't find in the gap (2) count as at its edge. That missed our pass mark, since it lacked over a fifth of the levels. It gave no value for 1 more. For impurities of all sorts it missed our pass mark in Ge, since it lacked over a fifth of the levels and it often mistook the change from one guest to another: 30 levels were 23% of the gap off on average, and mostly too high. The tests of the method as it's run here weren't blind: the calculation, and our rules for which values count, were refined after results on those cases had been seen, though nothing was fitted to them."}, "values": {"stable_charges": null, "transition_levels": null}}}, "agreement": "No functional gave this defect settled charges or levels, so there are none to compare.", "explaining_quantities": {"about": "These are for the first supercell, and the charges that came out stable, except those whose energy is only an estimate. Each functional relaxes from the last one's structure, and stops once it's predicted to gain under 8 meV more (16 in r²SCAN, after its first step), so distances may be a few hundredths of an Å off its own minimum, or still the last one's. One k-point can split bonds that should be equal, by as much as 6% for a soft centre in a narrow gap, and so a splitting of that size doesn't show a real distortion. A guest's move off its site may be false too. Orbitals are Kohn–Sham ones at the supercell's one k-point, which misses the band edges, and count from that functional's own valence-band top with no correction for the cell's charge, so they aren't transition levels. The nearest atoms needn't all be bonded.", "host_band_edges_on_r²SCAN+rVV10's_structure_with_the_mean_potentials_aligned": {"r²SCAN+rVV10": {"valence_band_top_eV": 0.0, "conduction_band_bottom_eV": 0.74}, "HSE06": {"valence_band_top_eV": -0.15, "conduction_band_bottom_eV": 0.91}}, "r²SCAN+rVV10": {"moments_and_shares": "within VASP's atomic spheres", "by_charge": {"+1": {"is_settled": false, "nearest_atoms_Å": {"Se": [2.91, 2.91, 2.91, 2.92, 3.0, 3.0], "As": [3.29, 3.3]}, "largest_move_of_a_host_atom_Å": 0.31, "the_cell's_moment_μB": 0, "highest_filled_orbital": {"eV": -0.15, "percent_on_the_guest": 0}, "lowest_empty_orbital": {"eV": 0.99, "percent_on_the_guest": 0}}}}, "HSE06": {"moments_and_shares": "Hirshfeld's and Voronoi's, in our DFT code", "by_charge": {"+1": {"is_settled": false, "nearest_atoms_Å": {"Se": [2.94, 2.94, 2.94, 2.94, 3.05, 3.05], "As": [3.36, 3.36]}, "largest_move_of_a_host_atom_Å": 0.36, "the_cell's_moment_μB": 0, "highest_filled_orbital": {"eV": -0.2, "percent_on_the_guest": 0}, "lowest_empty_orbital": {"eV": 1.35, "percent_on_the_guest": 0}}}}, "DD-RSH-CAM": {"moments_and_shares": "Hirshfeld's and Voronoi's, in our DFT code", "by_charge": {"+1": {"is_settled": false, "nearest_atoms_Å": {"Se": [2.92, 2.92, 2.93, 2.93, 3.02, 3.02], "As": [3.32, 3.33]}, "largest_move_of_a_host_atom_Å": 0.32, "the_cell's_moment_μB": 0, "highest_filled_orbital": {"eV": -0.18, "percent_on_the_guest": 0}, "lowest_empty_orbital": {"eV": 1.27, "percent_on_the_guest": 0}}}}}, "structure": {"host": {"relaxed_in": "r²SCAN+rVV10", "relaxed_by": "our DFT code", "cell": {"a": 13.681, "b": 3.733, "c": 9.505, "beta": 94.74}, "sites": [["As", "4i", 0.1153, 0, 0.4327], ["As", "4i", 0.2954, 0, 0.8623], ["Se", "4i", 0.131, 0, 0.966], ["Se", "4i", 0.2728, 0, 0.3345], ["Se", "4i", 0.4666, 0, 0.7111]], "starting_structure": "a measured one from the Crystallography Open Database"}, "defect_in_r²SCAN+rVV10": {"supercell_vectors_Å": [[-0.808, 0.0, 9.471], [6.841, -9.333, 0.016], [6.841, 9.333, 0.016]], "the_16_nearest_atoms_from_the_guest_by_charge_Å": {"+1, not settled": [["Se", 2.1, 1.99, -0.38], ["Se", -2.1, -1.98, 0.36], ["Se", -2.1, 1.98, 0.36], ["Se", 2.1, -1.99, -0.38], ["Se", 0.28, 0.0, 2.98], ["Se", -0.29, 0.0, -2.98], ["As", 2.97, 0.0, 1.42], ["As", -2.97, 0.0, -1.42], ["Se", 0.25, 3.6, 2.71], ["Se", 0.25, -3.6, 2.71], ["Se", -0.26, 3.6, -2.72], ["Se", -0.26, -3.6, -2.72], ["Se", -3.55, 0.0, 3.11], ["Se", 3.55, 0.0, -3.12], ["As", 1.32, -1.89, 4.19], ["As", 1.32, 1.89, 4.19]]}}}, "notes": {"on all the methods": ["Charges from +1 to −1 were calculated, in a supercell of 50 atoms whose images lie 9.5 Å apart. There, at one mean-value k-point, away from Γ, VASP relaxed 21 defect structures with PBEsol, and then, with r²SCAN+rVV10, the best at each charge that the defect held. A relaxation stops, often at its first step in the second functional, once it is predicted to gain under 4 meV more in the first or 8 meV in the second (16 after its first step), and that gain is counted. One that runs out of steps may have up to 50 meV left. The size correction (after Kumagai and Oba) uses a static permittivity of 13 to 101 by axis.", "At a charge of +1 and −1 at least one starting structure didn't settle, or moved atoms too far out for this cell, and is left out.", "Only its likeliest places were calculated, so a lower one may have been missed.", "A guest that takes a host atom's site, and leaves that atom between the others, can count as this defect too, but the search often misses such forms. The values aren't compared with those of the two as separate defects, which may cost less.", "Only the nearest neighbours are listed, so longer bonds may be left out.", "Every value leaves out spin–orbit coupling, which in r²SCAN+rVV10 hardly changes the host's gap.", "The host was relaxed with its symmetry kept. On a coarser k-mesh that both codes took, VASP's gap with the supercell's PAW files differs from our DFT code's in HSE06 by −0.013 eV (−1.2%), and in DD-RSH-CAM by +0.009 eV (+0.9%).", "DD-RSH-CAM's share of exact exchange comes from the electronic permittivity in r²SCAN, and wasn't made self-consistent. Fitted to the screening in the random-phase approximation on r²SCAN's bands, its inverse range is 1.22 Å⁻¹.", "The search can miss a lower structure. In the quickest 59 settled defects of a random sample, twelve further random starting structures at each charge that they held lowered the least energy at some Fermi level by over 0.1 eV in 8, in r²SCAN's first supercell, and by up to 1.3 eV (26% of that gap). This record's search had no such random structures.", "These energies are the first supercell's alone, at one k-point. ", "To scale any error here, 0.1 eV is 9.4% of this crystal's gap in HSE06. The tests and other runs of ours that the methods' notes cite mostly used earlier builds of the programs."], "on r²SCAN+rVV10": ["The band edges are HSE06's, by our DFT code, 1.1 eV apart, with the top placed by VASP. Aligned by the mean electrostatic potential, HSE06's valence-band top lies 0.15 eV below r²SCAN+rVV10's, and its conduction-band bottom 0.17 eV above r²SCAN+rVV10's, whose gap is 0.74 eV with the supercell's settings. Unless it is said below, a deep level stays put while those edges move, so its depth changes by that edge's shift.", "The defect's levels aren't settled, since at a charge of −1 a rearrangement reached the far half of the cell. Started from the same rearrangement, the perfect supercell gains nothing that matters in PBEsol, so the rearrangement is the defect's own, and reaches too far for this cell.", "The study goes on without counting those runs of the defect, so none of the numbers below is settled. As the Fermi level rises through the gap, the defect's charge goes from +1 to 0. (+1/0) is shallow: no deeper state of its electron was found, and a hydrogen-like model with a calculated band mass of 0.19 free-electron masses binds it by under 0.01 eV.", "At a charge of +1, it has 6 Se at 2.91 to 3.00 Å and 2 As at 3.29 Å.", "Formation energy, not settled: 1.53 eV with the Fermi level in mid-gap (1.00 eV at the valence-band top and 2.06 eV at the conduction-band bottom), under the conditions of growth that favour the defect most, with a chemical potential, counted from the element at 0 K, of −2.45 eV for K, in equilibrium with elemental As and solid KAsSe₂ from the Materials Project.", "These further numbers aren't settled. Another state at a charge of −1 isn't counted, since a rearrangement reached the far half of the cell. If it is counted, then by r²SCAN+rVV10's own states, at +1 and −1, (+1/−1) lies 0.07 eV below the conduction-band bottom.", "The chemical potentials rest on energies at 0 K in r²SCAN+rVV10, by our DFT code, of the elements, the host and any competing phases, each relaxed within its symmetry and searched for lower magnetic states in small cells. Those phases were picked from lists of known and predicted crystals by earlier calculations and learned potentials' estimates, so one may have been missed. Unmeasured cells that seem to be only the host with a little of the guest weren't counted.", "By these energies, which may misrank them, this crystal lies at least 14 meV per atom above another form of its formula. Competing phases that are at least four fifths that formula were raised by as much for that part of their atoms, or that difference would count many times over."], "on HSE06": ["The defect's levels aren't settled, since at a charge of −1 a rearrangement reached the far half of the cell. Started from the same rearrangement, the perfect supercell gains nothing that matters in PBEsol, so the rearrangement is the defect's own, and reaches too far for this cell. The study goes on without counting those runs of the defect, so none of the numbers below is settled.", "Our DFT code then relaxed the perfect cell and four of the defect's structures in HSE06, on the same lattice but without dispersion forces. The perfect cell's atoms moved by up to 0.03 Å, which gained 0.09 eV, and the defect's structures were given the same moves beforehand. The valence-band top and the gap of 1.02 eV are HSE06's by our DFT code for the crystal's own cell, whose atoms were relaxed likewise, but on a k-mesh and with its symmetry kept. That narrowed the gap by 0.04 eV.", "At each structure's end our DFT code searched for a lower electronic state, with the net spin free. The atoms were held in that search, so it can miss a state that is lower only once they have moved. For the states that count it found none more than 0.03 eV lower.", "As the Fermi level rises through the gap, the defect's charge goes from +1 to 0. (+1/0) is shallow: no deeper state of its electron was found, and a hydrogen-like model with a calculated band mass of 0.19 free-electron masses binds it by under 0.01 eV.", "Counting from the valence-band top, the study from r²SCAN+rVV10's energies, in HSE06's gap of 1.06 eV on r²SCAN's structure, has (+1/0) shallow, under 0.01 eV from the conduction-band bottom by a hydrogen-like model.", "At a charge of +1, it has 6 Se at 2.94 to 3.05 Å and 2 As at 3.36 Å.", "In HSE06 some of the charge is in a band at a charge of 0, so that state is left out.", "The defect's own relaxation in HSE06 gained 0.09 eV at +1 and 0.06 eV at −1.", "These further numbers aren't settled. Another state at a charge of −1 isn't counted, since a rearrangement reached the far half of the cell before the hybrid's own relaxation. A state at a charge of 0 isn't counted, since some of the charge is in a band. If they are counted, then by HSE06's own states, at +1, 0 and −1, (+1/−1) lies 0.07 eV below the conduction-band bottom, and (+1/0) lies 0.09 eV inside the conduction band. The energy of so spread an electron depends on the cell. At its one k-point, the perfect crystal's lowest empty level lies 0.33 eV above the conduction-band bottom, and the electron gains up to 0.11 eV by exchange with itself."], "on DD-RSH-CAM": ["The defect's levels aren't settled, since at a charge of −1 a rearrangement reached the far half of the cell. Started from the same rearrangement, the perfect supercell gains nothing that matters in PBEsol, so the rearrangement is the defect's own, and reaches too far for this cell. The study goes on without counting those runs of the defect, so none of the numbers below is settled.", "Our DFT code then relaxed the perfect cell and four of the defect's structures in DD-RSH-CAM, on the same lattice but without dispersion forces. The perfect cell's atoms moved by up to 0.02 Å, which gained 0.05 eV, and the defect's structures were given the same moves beforehand. The valence-band top and the gap of 0.94 eV are DD-RSH-CAM's by our DFT code for the crystal's own cell, whose atoms were relaxed likewise, but on a k-mesh and with its symmetry kept. That narrowed the gap by 0.02 eV. DD-RSH-CAM's share of exact exchange falls from 100% at short range to 6% at long range, which is the inverse of the crystal's electronic permittivity, and is half way between at 0.4 Å.", "At each structure's end our DFT code searched for a lower electronic state, with the net spin free. The atoms were held in that search, so it can miss a state that is lower only once they have moved. For the states that count it found none more than 0.03 eV lower.", "As the Fermi level rises through the gap, the defect's charge goes from +1 to 0. (+1/0) is shallow: no deeper state of its electron was found, and a hydrogen-like model with a calculated band mass of 0.19 free-electron masses binds it by under 0.01 eV.", "Counting from the valence-band top, the study from r²SCAN+rVV10's energies, in HSE06's gap of 1.1 eV, has (+1/0) shallow, under 0.01 eV from the conduction-band bottom by a hydrogen-like model.", "At a charge of +1, it has 6 Se at 2.92 to 3.02 Å and 2 As at 3.32 Å.", "In DD-RSH-CAM some of the charge is in a band at a charge of 0, so that state is left out.", "The defect's own relaxation in DD-RSH-CAM gained 0.04 eV at +1 and 0.03 eV at −1.", "These further numbers aren't settled. Another state at a charge of −1 isn't counted, since a rearrangement reached the far half of the cell before the hybrid's own relaxation. A state at a charge of 0 isn't counted, since some of the charge is in a band. If they are counted, then by DD-RSH-CAM's own states, at +1, 0 and −1, (+1/−1) lies 0.02 eV below the conduction-band bottom, and (+1/0) lies 0.09 eV inside the conduction band. The energy of so spread an electron depends on the cell. At its one k-point, the perfect crystal's lowest empty level lies 0.32 eV above the conduction-band bottom, and the electron gains up to 0.10 eV by exchange with itself."]}, "run_times": ["HSE06 single point, with a search for lower states, in our DFT code (50 atoms): 231 s on 8 vCPUs (AMD EPYC).", "HSE06 relaxation, with a search for lower states, in our DFT code, 5 runs (50 to 51 atoms): 121 to 1,280 s each on 8 vCPUs (AMD EPYC, Intel Xeon).", "HSE06 band edges of the host in our DFT code (10 atoms): 22 s on 16 vCPUs (AMD EPYC).", "HSE06 relaxation of the host's own cell in our DFT code (10 atoms): 69 s on 8 vCPUs (AMD EPYC).", "HSE06 band edges of the host in our DFT code (10 atoms): 39 s on 8 vCPUs (AMD EPYC).", "DD-RSH-CAM single point, with a search for lower states, in our DFT code (50 atoms): 186 s on 8 vCPUs (AMD EPYC).", "DD-RSH-CAM relaxation, with a search for lower states, in our DFT code, 5 runs (50 to 51 atoms): 165 to 957 s each on 8 vCPUs (AMD EPYC).", "DD-RSH-CAM band edges of the host in our DFT code (10 atoms): 30 s on 16 vCPUs (AMD EPYC).", "DD-RSH-CAM relaxation of the host's own cell in our DFT code (10 atoms): 66 s on 8 vCPUs (AMD EPYC).", "DD-RSH-CAM band edges of the host in our DFT code (10 atoms): 181 s on 8 vCPUs (Intel Xeon)."]}